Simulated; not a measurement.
{"formula": "Tl4FeF6", "space_group": "P4/mnc", "property": "Mössbauer parameters", "of": {"nucleus": "57Fe"}, "method": {"name": "r²SCAN", "program": "dft", "known_error": ""}, "notes": ["The parameters are for atoms at rest. Velocities are for the γ ray of 14.41 keV. They are calculated without the U, on the structure and in the magnetic order that r²SCAN+U gave. The splitting has the sign of eQVzz, for the excited level's tabulated quadrupole moment Q of +160 mb (Stone, IAEA, INDC(NDS)-0833, 2021).", "The isomer shift is against α-iron, at room temperature, from the density at the nucleus by a straight line that is fitted to the measured shifts of 37 sites. It puts iron(III) oxides about 0.1 mm/s too high, and high-spin iron(II) salts as much too low. A negative field opposes the moment. The field isn't given as a value for a crystal with a gap, or with O, S, F, Cl or Br, since in high-spin iron(III) salts the functional gives only about 55% of the measured one, and in high-spin iron(II) salts the orbital and dipolar parts, which are left out, can cancel most of it.", "Spin–orbit coupling is left out, which can move the gradients at and beside Tl. In our tests it moved some heavy elements' by next to nothing, and Bi's in Bi₂Se₃ by over half.", "The gradients are those of the magnetic state, whose order, uneven filling of the orbitals or slight distortion can give a site a gradient or an asymmetry that the structure's symmetry forbids.", "The remaining notes are on the crystal's structure and ground state.", "In our tests on five chlorides and bromides, the gap in r²SCAN with a U was up to 1.5 eV too narrow. We have tested no fluoride, whose gap may be several eV too narrow.", "With spin–orbit coupling a gap in r²SCAN+U is usually too narrow, so it needn't be nearer the real one than the gap without.", "r²SCAN+U can choose the wrong magnetic order, or give one to a crystal that really has none."], "caution": "The crystal's structure or ground state is in some doubt; see the notes after the results.", "values": {"sites": {"Fe": {"isomer_shift_mm_per_s": 1.17, "quadrupole_splitting_mm_per_s": 2.56, "Vzz_1e21_V_per_m2": 15.4, "asymmetry": 0, "Vzz_axis": "along c (towards a neighbouring F)", "contact_hyperfine_field_T": null, "spin_moment_in_atomic_sphere_μB": 3.39}}}, "structure": {"cell": {"a": 7.52, "c": 7.789}, "sites": [["Tl", "8g", 0.165, 0.665, 0.25], ["Fe", "2a", 0, 0, 0], ["F", "4e", 0, 0, 0.2556], ["F", "8h", 0.1211, 0.2583, 0]], "relaxed_in": "r²SCAN+U (U = 2.5 eV on Fe)", "starting_structure": "a calculated one from the Alexandria database"}, "ground_state": {"method": "r²SCAN+U", "program": "dft", "energy_above_hull_meV_per_atom": 57, "magnetic_order": "antiferromagnetic", "kind_of_order_is_decided_in_this_method": false}, "notes_on_the_results": {"notes": ["At Fe the calculation gives a contact hyperfine field of −27.0 T.", "By Löwdin's projections, Fe's d orbitals hold 6.23 electrons, and dxy + dx²−y² − (dxz + dyz)/2 − dz² is +0.89, with z along the axis of Vzz. These counts move charge from anions to cations, so they compare only between sites with like neighbours, and to about 0.03 electron. A positive imbalance makes Vzz more positive, but uneven p orbitals, which aren't counted, often outweigh it.", "The remaining notes are on the crystal's structure and ground state.", "The magnetic order is undecided, since the lowest states are too close to rank with confidence.", "The gap depends on the order: in r²SCAN+U and on the same k-points, another state, with a net moment of 4.0 μB per formula unit, has a gap that is 0.13 eV narrower.", "The electrons with a U may settle in several states, and this is the lowest that a search found in this cell."]}, "run_times": {"this_property": ["r²SCAN single point (22 atoms, 3×3×3 k-mesh, spin-polarised): 36 s on 4 vCPUs (Intel Xeon).", "r²SCAN single point, 2 runs (22 atoms, 5×5×5 k-mesh, spin-polarised): 33 to 34 s each on 16 vCPUs (Intel Xeon).", "r²SCAN single point with electric field gradients (22 atoms, 5×5×5 k-mesh, spin-polarised): 35 s on 16 vCPUs (Intel Xeon).", "Together these used 30 vCPU-minutes."]}}